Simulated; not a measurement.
{"formula": "MnPd3Zn", "space_group": "Cmcm", "property": "electric field gradients and quadrupole couplings", "method": {"name": "r²SCAN", "program": "our DFT code", "known_error": "In our tests on 74 crystals, none a known magnet or with a U, 83 quadrupole couplings lay typically 10% from the measured ones, but small ones can be far off, and in four salts with nearly degenerate d orbitals Fe's Mössbauer splittings were mostly 1.6 to 3 times too large."}, "notes": ["The gradients are for atoms at rest. Vzz is the tensor's principal value of largest size. A coupling is the size of eQVzz/h, for the isotope's tabulated quadrupole moment Q (Stone, IAEA, INDC(NDS)-0833, 2021). A site's number counts its element's sites in the structure's order.", "The gradients are those of the magnetic state, whose order, uneven filling of the orbitals or slight distortion can give a site a gradient or an asymmetry that the structure's symmetry forbids. Where it makes a site's atoms differ, the largest is given. An NQR line leaves out the hyperfine field of that order, which would split it.", "The remaining notes are on the crystal's structure and ground state.", "r²SCAN can give a metal moments that are too large, or that the real one lacks, and can choose the wrong order."], "caution": "Some of these results are doubtful; see the notes after them.", "structure": {"cell": {"a": 4.084, "b": 17.469, "c": 4.061}, "sites": [["Mn", "4c", 0, 0.1505, 0.25], ["Pd", "4c", 0, 0.5556, 0.25], ["Pd", "4c", 0, 0.7503, 0.25], ["Pd", "4c", 0, 0.9434, 0.25], ["Zn", "4c", 0, 0.3495, 0.25]], "relaxed_in": "r²SCAN", "starting_structure": "a calculated one from the Alexandria database"}, "values": {"sites": {"Mn": {"Vzz_1e21_V_per_m2": -1.12, "asymmetry": 0.23, "Vzz_axis": "along b", "isotope": "55Mn", "quadrupole_coupling_size_MHz": 8.92, "highest_NQR_line_MHz": 2.65}, "Pd1": {"Vzz_1e21_V_per_m2": 2.45, "asymmetry": 0.13, "isotope": "105Pd", "quadrupole_coupling_size_MHz": 39.1, "highest_NQR_line_MHz": 11.7}, "Pd2": {"Vzz_1e21_V_per_m2": 4.83, "asymmetry": 0.1, "isotope": "105Pd", "quadrupole_coupling_size_MHz": 77.1, "highest_NQR_line_MHz": 23.1}, "Pd3": {"Vzz_1e21_V_per_m2": 2.73, "asymmetry": 0.85, "isotope": "105Pd", "quadrupole_coupling_size_MHz": 43.5, "highest_NQR_line_MHz": 11.8}, "Zn": {"Vzz_1e21_V_per_m2": -1.11, "asymmetry": 0.26, "isotope": "67Zn", "quadrupole_coupling_size_MHz": 3.27, "highest_NQR_line_MHz": 0.968}}}, "ground_state": {"method": "r²SCAN", "program": "our DFT code", "energy_above_hull_meV_per_atom": 31, "magnetic_order": "antiferromagnetic"}, "notes_on_the_results": {"notes": ["By Löwdin's projections, Mn's d orbitals hold 5.47 electrons, and dxy + dx²−y² − (dxz + dyz)/2 − dz² is −0.01, with z along the axis of Vzz. These counts move charge from anions to cations, so they compare only between sites with like neighbours, and to about 0.03 electron. A positive imbalance makes Vzz more positive, but uneven p orbitals, which aren't counted, often outweigh it.", "The gradient at Pd1, Pd2 and Pd3 is what is left of large parts that cancel. In our repeats of gradients over 0.3 × 10²¹ V/m² that passed our other checks, our DFT code's and VASP's sizes differed by over a quarter at 3 of 36 sites of Pd and 12 of 55 of Pt.", "At Pd1, Pd2, Pd3 and Zn, a coarser mesh of k-points may change the gradient by up to a quarter, or by 0.04 × 10²¹ V/m² where it is small.", "Where the asymmetry is near 1, Vzz's sign and axis say little."]}, "run_times": {"this_property": ["Our DFT code, r²SCAN single point with electric field gradients, 2 runs (10 atoms, spin-polarised): 2.1 min (1,404 k-points) and 3.7 min (2,720 k-points) on 16 vCPUs (AMD EPYC).", "Our DFT code, r²SCAN single point (10 atoms, 576 k-points, spin-polarised): 65 s on 16 vCPUs (AMD EPYC).", "Together these used 1.8 vCPU-hours."]}}